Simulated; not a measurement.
{"formula": "AgAl3As2Se2", "space_group": "P-4m2", "property": "point defect", "of": {"defect": "Eu on Ag's site"}, "method": {"name": "r²SCAN supercell at one k-point, searched from several starting structures in PBEsol, corrected for its size, and set against HSE06's band edges", "program": "VASP 6.6.1, with our DFT code for the band edges and the permittivity, and pydefect 0.10.1 for the correction", "known_error": "Levels of a 4f shell weren't checked against measurement, but in r²SCAN Eu's lay 1.1 and 2.9 eV nearer the valence band, in two crystals, than an empirical model of spectra puts them; formation energies were 0.5 eV off for Schottky and Frenkel pairs, nearly all in halides, and a like calculation of neutral oxygen vacancies was 0.8 eV off."}, "notes": ["Charges from +2 to 0 were calculated, in a supercell of 64 atoms whose images lie 11.3 Å apart. There, at one mean-value k-point, away from Γ, VASP relaxed ten defect structures with PBEsol, and then, with r²SCAN, the best at each charge that the defect held. A relaxation stops, often at its first step in the second functional, once it is predicted to gain under 4 meV more in the first or 8 meV in the second, and that gain is counted. One that runs out of steps may have up to 50 meV left. The size correction (after Kumagai and Oba) uses a static permittivity of 8.9 to 9.4 by axis.", "Where Eu has a partly filled d or f shell, its levels are less sure, since r²SCAN misplaces such a shell. Spin–orbit coupling is left out, though it is strong in the f shell of Eu.", "The remaining notes are on the crystal's structure and ground state.", "r²SCAN puts Cu's and Ag's filled d levels too high, so such a compound's gap is typically 0.6 to 1.1 eV too narrow, and can close."], "caution": "Some of these results are doubtful; see the notes after them.", "values": {"host_band_gap_eV": 2.06, "stable_charges": [1, 0], "further_charges_may_be_stable": true, "transition_levels": [{"charges": "+1/0", "above_valence_band_eV": null, "below_conduction_band_eV": null}], "formation_energy_with_fermi_level_at_valence_band_top_eV": {"+2": 0.92, "+1": 0.59, "0": null}, "formation_energy_with_fermi_level_in_mid_gap_eV": 1.62, "growth_for_these_energies": {"favours_the_defect": "most", "chemical_potentials_from_elements_at_0_K_eV": {"Eu": -4.17, "Ag": 0.0}, "in_equilibrium_with": ["the phases into which the crystal would decompose, in its place", "elemental Ag", "solid AgAlSe₂ from the Materials Project", "solid EuAl₂Se₄ from the Materials Project"]}, "unpaired_electrons": {"+1": 7}}, "structure": {"cell": {"a": 3.989, "c": 11.963}, "sites": [["Ag", "1a", 0, 0, 0], ["Al", "1d", 0, 0, 0.5], ["Al", "2f", 0.5, 0.5, 0.2622], ["As", "2g", 0, 0.5, 0.3806], ["Se", "2g", 0, 0.5, 0.8536]], "relaxed_in": "r²SCAN", "starting_structure": "a calculated one, made by putting other elements into a structure from the Materials Project or the Crystallography Open Database and relaxing it with the learned potential PET-OMat"}, "ground_state": {"method": "r²SCAN", "program": "our DFT code", "energy_above_hull_meV_per_atom": 18, "magnetic_order": "none"}, "notes_on_the_results": {"notes": ["Aligned by the mean electrostatic potential, HSE06's valence-band top lies 0.34 eV below r²SCAN's, and its conduction-band bottom 0.08 eV above r²SCAN's, whose gap is 1.64 eV with the supercell's settings. Unless it is said below, a deep level stays put while those edges move, so its depth changes by that edge's shift.", "The level (+1/0) isn't given: a further electron may well be held like the one before it, but this method can't show how deeply. It isn't known whether the defect can turn negative.", "At a charge of +1, with seven unpaired electrons and 99% of the atoms' spin on one Eu, it has 4 Se at 2.84 Å, where Ag had 4 Se at 2.65 Å.", "These energies put the crystal 18 meV per atom above its competing phases of other formulas, which is within the functional's error, so it is taken as level with them, which narrows the chemical potentials' range or fixes them.", "These further numbers aren't settled. By r²SCAN's own states, at +2, +1 and 0, (+1/0) lies 0.17 eV inside the conduction band. A carrier in a wide orbital is counted from its band edge there, and moves with it from r²SCAN to HSE06. The energy of so spread an electron depends on the cell. At its one k-point, the perfect crystal's lowest empty level lies 0.44 eV above the conduction-band bottom.", "These numbers aren't settled, and are only for information. With the Fermi level at the valence-band top, the formation energy came out at 2.63 eV or less at a charge of 0. A bound isn't a run's energy, but that of the next charge with a weakly bound carrier added.", "At a charge of +2, where it isn't stable, the last carriers may be the band's own, which only so small a cell holds near the defect. Each charge's spin was set by Hund's rule. Only the nearest neighbours are listed, so longer bonds may be left out."]}, "run_times": {"this_property": ["Our DFT code, r²SCAN single point (8 atoms, 50 k-points): 8 s on 4 vCPUs (AMD EPYC).", "Our DFT code, HSE06 single point with band energies (8 atoms, 50 k-points, bands at 2 k-points): 29 s on 16 vCPUs (AMD EPYC).", "Our DFT code, r²SCAN single point with band energies (8 atoms, 150 k-points, bands at 4 k-points): 11 s on 4 vCPUs (AMD EPYC).", "Our DFT code, r²SCAN DFPT Γ-point phonons, permittivity and Born charges with their ground state (8 atoms, 100 k-points, further k-points of its own for the field's response): 30 s on 16 vCPUs (AMD EPYC).", "pydefect, finite-size charge corrections, 7 runs: 2 to 3 s each on 4 vCPUs (AMD EPYC), summing to 19 s.", "Its runs, timed or not, include those on the perfect crystal, and any on an element, but not those behind its hull of competing phases."]}}